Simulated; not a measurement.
{"formula": "GaSb", "space_group": "P6_3mc", "property": "point defect", "of": {"defect": "Ga vacancy"}, "method": {"name": "r²SCAN+rVV10 supercell at one k-point, searched from several starting structures in PBEsol, corrected for its size, and set against HSE06's band edges", "program": "VASP 6.6.1, with our DFT code for the band edges and the permittivity, and pydefect 0.10.1 for the correction"}, "notes": ["At a charge of −1 or above, the vacancy's holes can bond the anions around it in many ways. So further starting structures brought those anions together, or moved one towards the empty site. The most promising new structures, if any, were also relaxed in r²SCAN+rVV10, and count where it finds them clearly lower. A still lower one isn't ruled out.", "Only the nearest neighbours are listed, so longer bonds may be left out.", "The remaining notes are on the crystal's structure and ground state.", "The ground state's two gaps alone don't show whether spin–orbit coupling has inverted the bands.", "With spin–orbit coupling a gap in r²SCAN+rVV10 is usually too narrow, unless the bands are inverted, so it needn't be nearer the real one than the gap without."], "caution": "Some of these results are doubtful; see the notes after them.", "values": {"host_band_gap_eV": 0.74, "stable_charges": [0, -1, -2, -3], "transition_levels": [{"charges": "0/-1", "above_valence_band_eV": 0.02, "below_conduction_band_eV": 0.72, "kind": "shallow acceptor"}, {"charges": "-1/-2", "above_valence_band_eV": 0.12, "below_conduction_band_eV": 0.62}, {"charges": "-2/-3", "above_valence_band_eV": 0.37, "below_conduction_band_eV": 0.37}], "formation_energy_with_fermi_level_at_valence_band_top_eV": {"+1": 2.59, "0": 2.07, "-1": 2.1, "-2": 2.21, "-3": 2.58}, "formation_energy_with_fermi_level_in_mid_gap_eV": 1.47, "growth_for_these_energies": {"favours_the_defect": "most", "chemical_potentials_from_elements_at_0_K_eV": {"Ga": -0.39}, "in_equilibrium_with": ["elemental Sb"]}, "opposite_growth": {"chemical_potentials_from_elements_at_0_K_eV": {"Ga": 0.0}, "in_equilibrium_with": ["elemental Ga"], "adds_to_formation_energy_eV": 0.39}, "unpaired_electrons": {"-1": 0, "-2": 1, "-3": 0}}, "structure": {"cell": {"a": 4.301, "c": 7.094}, "sites": [["Ga", "2b", "1/3", "2/3", 0], ["Sb", "2b", "1/3", "2/3", 0.3737]], "relaxed_in": "r²SCAN+rVV10", "starting_structure": "a calculated one from the Materials Project"}, "ground_state": {"method": "r²SCAN+rVV10", "program": "our DFT code", "energy_above_hull_meV_per_atom": 12, "magnetic_order": "none"}, "notes_on_the_results": {"notes": ["Charges from +1 to −3 were calculated, in a supercell of 48 atoms whose images lie 11.2 Å apart. There, at one mean-value k-point, away from Γ, VASP relaxed 26 defect structures with PBEsol, and then, with r²SCAN+rVV10, the best at each charge that the defect held. A relaxation stops, often at its first step in the second functional, once it is predicted to gain under 4 meV more in the first or 8 meV in the second, and that gain is counted. One that runs out of steps may have up to 50 meV left. The size correction (after Kumagai and Oba) uses a static permittivity of 14.8 to 15.3 by axis. Across a direct gap of only 0.45 eV that permittivity may be too large, and so the correction too small.", "Aligned by the mean electrostatic potential, HSE06's valence-band top lies 0.13 eV below r²SCAN+rVV10's, and its conduction-band bottom 0.20 eV above r²SCAN+rVV10's, whose gap is 0.41 eV with the supercell's settings. These values leave out spin–orbit coupling, which narrows the ground state's gap by 0.23 eV. Unless it is said below, a deep level stays put while those edges move, so its depth changes by that edge's shift.", "The level (0/−1) is shallow: no deeper state of its hole was found by a search that began in PBEsol, and a hydrogen-like model with a calculated band mass of 0.36 free-electron masses binds it by roughly 0.022 eV. No positive state was found to be stable in the gap (though the crossing (+1/−1) lies only 0.25 eV inside the valence band). At a charge of −1 and −2 the hole has a wide orbital made of the band's own states, so that hole's energy is counted from the valence-band top, and moves with it from r²SCAN to HSE06.", "At a charge of −3, its 4 nearest Sb (at first 2.64 Å away) move about 0.3 Å inwards. At a charge of −2, with one unpaired electron, its 4 nearest Sb (at first 2.64 Å away) move about 0.3 Å inwards. At a charge of −1, its 4 nearest Sb (at first 2.64 Å away) move about 0.35 Å inwards.", "At a charge of +1 it or the atoms near it can rearrange, but the best such structure that was found misses being stable by 0.52 eV where it comes nearest: one Sb atom nearby moves 2.3 Å, into the empty site, and then has 3 Sb at 2.87 Å.", "The following capture's numbers are only for information, and aren't settled, since a carrier has a wide orbital, which so small a cell confines. At a charge of −3 the defect can capture a hole from the valence-band top, which frees 0.37 eV. The atoms then move, by 2.0 amu^½ Å in mass-weighted distance, and give 0.07 eV to phonons, so the emission peaks at 0.31 eV. They relax too little within the cell for the phonons' energy to be told from noise, but by a classical estimate the band is 0.14 eV wide at half its height at 300 K. As it came, that energy is 18 meV, for a Huang–Rhys factor of 3.6, which is only for information. The two states' parabolas cross 0.35 eV up, which is the classical barrier to capture without light. Any error in HSE06's gap passes into these energies.", "The remaining notes are on the crystal's structure and ground state.", "The crystal lies 12 meV per atom above another structure of this formula, one from the Materials Project in space group F-43m.", "In r²SCAN+rVV10, a gap as narrow as this crystal's is often half the real one, or less."], "on_the_method": {"known_error": "This sort of defect wasn't checked systematically, but donors' levels deeper than 0.1 eV were 0.4 eV from measured ones on average, and anion vacancies' 0.6 eV; formation energies were 0.5 eV off for Schottky and Frenkel pairs, nearly all in halides, and a like calculation of neutral oxygen vacancies was 0.8 eV off."}}, "run_times": {"this_property": ["Our DFT code, r²SCAN single point, 2 runs (4 atoms): 6 s (108 k-points) and 9 s (486 k-points) on 4 vCPUs.", "Our DFT code, r²SCAN single point with band energies, 2 runs (4 atoms, 245 k-points): 7 s (bands at 15 k-points) and 12 s (bands at 112 k-points) on 4 vCPUs (Intel Xeon).", "Our DFT code, HSE06 single point with band energies (4 atoms, 196 k-points, bands at 2 k-points): 27 s on 16 vCPUs (AMD EPYC).", "Our DFT code, r²SCAN single point with band energies (4 atoms, 196 k-points, bands at 4 k-points): 6 s on 4 vCPUs (AMD EPYC).", "Our DFT code, r²SCAN DFPT Γ-point phonons, permittivity and Born charges with their ground state (4 atoms, 486 k-points, 1,568-point k-mesh for the density and further k-points of its own for the field's response): 68 s on 16 vCPUs (AMD EPYC).", "pydefect, finite-size charge corrections, 30 runs: 2 to 3 s each on 4 vCPUs, summing to 75 s.", "Its runs, timed or not, include those on the perfect crystal, and any on an element, but not those behind its hull of competing phases."]}}